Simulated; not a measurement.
{"formula": "LiCaOCl", "space_group": "P6_3mc", "property": "orbital make-up of the electronic states", "method": {"name": "r²SCAN, with Löwdin's projections of the states", "program": "our DFT code", "known_error": "In our tests on 61 crystals, our DFT code and VASP agreed within 0.05 eV on a centre and 1 point on a share nine times in ten, but another choice of orbitals often changes a share by 10 to 60% of itself, and typically moves a centre by 0.1 eV, or by 0.3 for an early metal's d and 0.7 for a metal's p."}, "notes": ["Our DFT code projects the states on free atoms' orbitals, made orthogonal by Löwdin's method, and our own script averages over energy, so counts and shares are approximate.", "A shell's centre is the mean energy of the middle 80% of its filled states, over all its element's atoms, and its marks are the means around their 10% and 90% points. Its count includes its share of the bonds, so a formally empty shell has one too.", "What a shell has below the lowest energy that is counted, as in the 2s bands of N, O and F, is left out, so its count can be short.", "Energies are from the valence-band top, and states are counted down to −12 eV. A shell may have gaps between its marks, so its centre is a mean and needn't be a level. Weight in a distant band can pull a mark far out, and the centre too.", "The shares of the highest filled and the lowest empty state are means over any states that are degenerate with them. Those within 0.3 eV can differ, since a flatter band nearby can outweigh that state.", "The empty d shell of Ca is projected on for the shares, and not for the counts.", "The d shell of Ca is wide enough to take in part of the neighbours' states, so its weight in the filled states can be too high.", "The remaining notes are on the crystal's structure and ground state.", "The gap in r²SCAN is typically 20 to 30% too narrow, by our tests."], "caution": "Some of these results are doubtful; see the notes after them.", "values": {"filled_shells": {"O 2p": {"electrons_per_atom": 5.5, "centre_eV": -0.36, "lower_mark_eV": -0.7, "upper_mark_eV": -0.1}, "Cl 3p": {"electrons_per_atom": 5.8, "centre_eV": -2.94, "lower_mark_eV": -3.7, "upper_mark_eV": -2.2}}, "shares_within_0.3_eV_of_the_valence_band_top_percent": {"O 2p": 88, "Ca 3d": 7, "Cl 3p": 2, "the rest": 4}, "shares_within_0.3_eV_of_the_conduction_band_bottom_percent": {"Ca 3d": 3, "O 2p": 1, "Cl 3p": 1, "the rest": 94}, "shares_of_the_highest_filled_state_percent": {"O 2p": 89, "Ca 3d": 7, "Cl 3p": 1, "the rest": 3}, "shares_of_the_lowest_empty_state_percent": {"Ca 3d": 2, "the rest": 97}}, "structure": {"cell": {"a": 3.693, "c": 11.598}, "sites": [["Li", "2a", 0, 0, 0], ["Ca", "2b", "1/3", "2/3", 0.2119], ["O", "2a", 0, 0, 0.1544], ["Cl", "2b", "1/3", "2/3", 0.8998]], "relaxed_in": "r²SCAN", "starting_structure": "a calculated one from the Open Quantum Materials Database"}, "ground_state": {"method": "r²SCAN", "program": "our DFT code", "energy_above_hull_meV_per_atom": 65, "magnetic_order": "none"}, "notes_on_the_results": {"notes": ["The rest of the states lies in shells that aren't named, such as most elements' outer s, or in no orbital, as between the atoms. At the conduction-band bottom it is so large that the named shells are a poor description. Most metals' empty p shells aren't projected on, so their neighbours' counts and shares take in part of that weight."]}, "run_times": {"this_property": ["Our DFT code, r²SCAN single point with density of states, 2 runs (8 atoms, 192 k-points, 1,445-point k-mesh for the density of states): 45 s each on 4 vCPUs (Intel Xeon).", "Of these, the runs added for the analysis of the shells (methods run: r²SCAN) used 3.0 vCPU-minutes.", "Of these, the runs added for the analysis of the band edges (methods run: r²SCAN) used 3.0 vCPU-minutes.", "A calculation may also rest on runs that weren't added for it."]}}